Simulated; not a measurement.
{"formula": "LaOs2", "space_group": "P6_3/mmc", "property": "relaxed structure and ground state", "method": {"name": "rVV10", "program": "VASP 6.6.1", "in_general": "The crystal is relaxed with density functional theory in VASP, a plane-wave PAW code, using rVV10, a nonlocal van der Waals functional, with spin. DFT starts from a learned potential's guess (PET-MAD or PET-OMat) where that lies near the starting structure, and from the starting structure too where the guess goes far. A few collinear magnetic orders are tried wherever a moment survives, and the relaxation keeps the starting symmetry unless such an order lowers it. All this is at 0 K, for perfectly ordered crystals, without zero-point energy, spin–orbit coupling or a Hubbard U. VASP gives the energies, forces and stresses, and our own optimiser moves the atoms and the cell, with the stress corrected for the finite cutoff."}, "values": {"volume_Å3_per_atom": 20.01, "density_g_per_cm3": 14.36, "formation_energy_eV_per_atom": -0.077, "band_gap_eV": 0.0, "magnetic_order": "none"}, "structure": {"cell": {"a": 5.436, "c": 9.383}, "sites": [["La", "4f", "1/3", "2/3", 0.0647], ["Os", "2a", 0, 0, 0], ["Os", "6h", 0.8306, 0.6612, 0.25]], "relaxed_in": "rVV10", "starting_structure": "a calculated one from the Materials Project", "before_relaxation": {"space_group": "P6_3/mmc", "cell": {"a": 5.346, "c": 9.327}, "sites": [["La", "4f", "1/3", "2/3", 0.0651], ["Os", "2a", 0, 0, 0], ["Os", "6h", 0.8308, 0.6616, 0.25]]}}, "notes_on_the_results": {"notes": ["Relaxed LaOs₂: space group P6_3/mmc, 12 atoms in the primitive cell, 20.01 Å³ per atom, 14.36 g/cm³", "Neighbours: La has 12 Os (3 at 3.20, 6 at 3.23 and 3 at 3.33 Å) and 4 La (3 at 3.37 and 1 at 3.48 Å). Os1 has 6 Os at 2.84 Å and 6 La at 3.20 Å [icosahedron]. Os2 has 6 Os (2 at 2.67, 2 at 2.76 and 2 at 2.84 Å) and 6 La (4 at 3.23 and 2 at 3.33 Å) [icosahedron].", "Formation energy: −0.077 eV per atom, from double hcp La (space group P6_3/mmc) and hcp Os (space group P6_3/mmc).", "Magnetism: no moments. No lower state came from starting with parallel or opposed spins.", "Band gap (rVV10): none, so it is a metal. The density of states at the Fermi level, averaged over about 0.1 eV, is 1.16 per eV per atom."]}, "run_times": {"this_calculation": ["VASP, rVV10 single point, 10 runs (12 atoms): from 79 s (144 k-points, light settings) to 3.5 min (144 k-points, spin-polarised, light settings) on 16 vCPUs, summing to 25 min.", "The learned potential PET-OMat, finite-difference Hessian to precondition DFT's relaxation (12 atoms): 10 s on 4 vCPUs (AMD EPYC).", "VASP, rVV10 relaxation (12 atoms, 144 k-points, 7 steps): 9.2 min on 16 vCPUs (Intel Xeon).", "VASP, rVV10 single point with band energies (12 atoms, 245 k-points, bands at 64 k-points): 7.1 min on 16 vCPUs (AMD EPYC).", "Together these used 11 vCPU-hours."]}}